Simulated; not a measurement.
{"formula": "CaMgGe2O6", "space_group": "C2/c", "property": "surface energy and band edges", "of": {"face": "(1 1 0)", "termination": "O, with Ca at 0.54 Å beneath it as cut"}, "method": {"name": "r²SCAN on a slab, with HSE06 for the band edges that are marked so", "program": "dft", "known_error": "In our tests on ten faces, ionisation energies were on average 0.4 eV off in HSE06 and 0.8 in r²SCAN, and up to 1.1 and 1.7 too low (MgO), and seven faces' affinities 0.3 and 0.4 eV off on average, and up to 0.9 and 1.2; the surface energy is untested."}, "notes": ["The band edges are the crystal's own, and leave out the face's states in the gap.", "The cut breaks 11.1 Ca–O (2.29 to 2.38 Å) and 5.6 Mg–O (2.17 Å) bonds per nm², for the two new faces together.", "The slab is bare and stoichiometric. A learned potential (PET-OMat) chose its cut and starting positions, from which r²SCAN relaxed it, with its middle held. A reconstruction may have been missed.", "The remaining notes are on the crystal's structure and ground state.", "A crystal with this formula and space group has been made, but this one began from another, predicted structure, and needn't have the same arrangement of atoms.", "The gap in r²SCAN is typically 20 to 30% too narrow, by our tests."], "values": {"surface_energy_J_per_m2": 0.82, "ionisation_energy_eV": 6.51, "electron_affinity_eV": 3.08, "ionisation_energy_hse06_eV": 7.33, "electron_affinity_hse06_eV": 2.76, "gap_at_face_eV": 3.22, "filled_surface_states_above_valence_top_eV": 0.21, "tensile_surface_stress_averaged_over_directions_N_per_m": 1.5, "outer_atoms_move_out_from_slab_middle_A": {"O": -0.03}}, "structure": {"cell": {"a": 9.822, "b": 9.624, "c": 5.257, "beta": 99.75}, "sites": [["Ca", "4e", 0, 0.0988, 0.25], ["Mg", "4e", 0, 0.7221, 0.25], ["Ge", "8f", 0.1973, 0.4098, 0.2764], ["O", "8f", 0.1113, 0.2781, 0.1023], ["O", "8f", 0.1238, 0.1036, 0.6614], ["O", "8f", 0.1467, 0.4329, 0.5918]], "relaxed_in": "r²SCAN", "starting_structure": "a calculated one from the Alexandria database", "slab": {"atoms": 60, "thickness_A": 20.5, "surface_cell": {"a": 5.26, "b": 6.88, "gamma": 83.1}}}, "ground_state": {"method": "r²SCAN", "program": "dft", "energy_above_hull_meV_per_atom": 70, "magnetic_order": "none"}, "notes_on_the_results": {"notes": ["The remaining notes are on the crystal's structure and ground state.", "The crystal lies 70 meV per atom above another structure of this formula, one from OQMD in space group C2/c too but with its atoms arranged differently."]}, "run_times": {"this_property": ["The learned potential PET-OMat, first guess at the structure, which DFT may not use (20 atoms): 13 s on 4 vCPUs (AMD EPYC).", "The learned potential PET-OMat, screening and relaxations of candidate slabs, 4 runs: from 4.2 min (at most 128 atoms, 1 face) to 21 min (at most 128 atoms, 12 faces) on 16 vCPUs (AMD EPYC), summing to 37 min.", "r²SCAN relaxation in a fixed cell, 6 runs (cell with vacuum): from 20 s (40 atoms, 12 k-points, 5 steps) to 53 s (100 atoms, 8 k-points, 4 steps) on 16 vCPUs (Intel Xeon), summing to 3.5 min.", "r²SCAN single point, 7 runs (cell with vacuum): from 12 s (60 atoms, 6 k-points) to 42 s (100 atoms, 12 k-points) on 16 vCPUs, summing to 2.5 min.", "r²SCAN single point, 5 runs: from 13 s (20 atoms, 45 k-points) to 30 s (40 atoms, 4 k-points, cell with vacuum) on 4 vCPUs (Intel Xeon), summing to 1.9 min.", "r²SCAN single point with band energies, 3 runs (cell with vacuum): from 42 s (60 atoms, 9 k-points, bands at 20 k-points) to 2.6 min (100 atoms, 12 k-points, bands at 22 k-points) on 16 vCPUs, summing to 4.4 min.", "r²SCAN single point with band energies, 2 runs (20 atoms, bands at 1 k-point): 11 s (24 k-points) and 13 s (36 k-points) on 4 vCPUs (Intel Xeon).", "HSE06 single point, 4 runs: from 14 s (20 atoms, 24 k-points) to 3.7 min (60 atoms, 6 k-points, cell with vacuum) on 16 vCPUs (Intel Xeon), summing to 5.2 min.", "Together these used 14 vCPU-hours.", "These runs were for 3 cuts of its faces together."]}}